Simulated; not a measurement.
{"formula": "BiFeO3", "space_group": "R3m", "property": "vacancy", "of": {"defect": "O vacancy", "charge": 0}, "method": {"name": "r²SCAN+U (U = 2.5 eV on Fe) supercell, relaxed in a fixed cell", "program": "dft"}, "notes": ["Only the neutral defect was calculated, though in a crystal with a gap a charged one may cost less.", "The values leave out spin–orbit coupling.", "The remaining notes are on the crystal's structure and ground state.", "A real form can lie above another if it is made at high pressure or temperature. DFT can also misrank two forms, as r²SCAN puts rutile above anatase, and hcp Co above bcc.", "In our tests on oxides, the gap in r²SCAN with a U missed measured ones by 0.5 eV on average, and was about as often too wide as too narrow.", "r²SCAN+U can choose the wrong magnetic order, or give one to a crystal that really has none."], "structure": {"cell": {"a": 5.625, "c": 7.113}, "sites": [["Bi", "3a", 0, 0, 0], ["Fe", "3a", 0, 0, 0.4245], ["O", "9b", 0.1575, 0.8425, 0.2181]], "relaxed_in": "r²SCAN+U (U = 2.5 eV on Fe)", "starting_structure": "a calculated one from the Materials Project"}, "values": {"formation_energy_with_its_atom_put_in_its_element_eV": null, "element_as": null, "change_of_net_moment_muB": null}, "ground_state": {"method": "r²SCAN+U", "program": "dft", "energy_above_hull_meV_per_atom": 23, "magnetic_order": "antiferromagnetic"}, "notes_on_the_results": {"notes": ["Its energy isn't settled. The crystal itself has a lower form, into which the defect lets it relax. With the atom put back, the supercell of 80 atoms relaxes to 14 meV per atom under the crystal, or 1.14 eV in all. There O has moved furthest, by 0.34 Å, and to within 0.1 Å the space group is R3c. In a supercell of 80 atoms that repeats every 11.3 Å, the calculation gave 3.74 eV for the vacancy, against O₂'s fitted energy. The vacancy is set against the supercell relaxed without it, which lies 1.14 eV under the undistorted crystal. A lone vacancy's energy in this crystal may be very different, so nothing here counts as a value. A learned potential (PET-OMat) finds the crystal itself ready to distort, as DFT does, so DFT started from the undistorted crystal. Other minima weren't looked for, and one may be lower.", "The remaining notes are on the crystal's structure and ground state.", "Another structure of this formula, a measured one (COD 2102909) in space group R3c, lies 20 meV per atom below the crystal."]}, "run_times": {"this_property": ["The learned potential PET-OMat, relaxations of a supercell with a vacancy (79 atoms, 1 defect position): 95 s on 16 vCPUs (AMD EPYC).", "r²SCAN+U relaxation in a fixed cell, 5 runs (9 k-points, spin-polarised): from 2.3 min (79 atoms, 9 steps) to 9.0 min (79 atoms, 12 steps) on 16 vCPUs (AMD EPYC), summing to 25 min.", "r²SCAN+U single point, 2 runs (10 atoms, spin-polarised): 9 s (72 k-points) and 11 s (128 k-points) on 4 vCPUs (AMD EPYC).", "r²SCAN+U single point, 2 runs (16 k-points, spin-polarised): 1.8 min (79 atoms) and 2.7 min (80 atoms) on 16 vCPUs (AMD EPYC).", "Together these used 8.3 vCPU-hours.", "Its runs, timed or not, include those on the perfect crystal, but not any shared ones behind its element's energy."]}}